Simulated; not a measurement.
{"formula": "Ba3Sc4O9", "space_group": "R-3", "property": "refractive index and optical absorption", "method": {"name": "r²SCAN by independent particles, moved to HSE06's gap, without excitons, local fields, phonons or spin–orbit coupling", "program": "dft", "known_error": "In our tests on 54 crystals with direct gaps over 1.2 eV, it missed the refractive index measured below the gap by 3% on average, while Abbe numbers were about a quarter too high, and absorption near the edge was often only half the measured."}, "notes": ["The remaining notes are on the crystal's structure and ground state.", "The gap in r²SCAN is typically 20 to 30% too narrow, by our tests."], "values": {"refractive_index_at_long_wavelengths": 2.0, "electronic_permittivity": 4.02, "refractive_index_at_589_nm": 2.04, "refractive_index_at_589_nm_by_polarisation": {"across c": 2.02, "along c": 2.09}, "birefringence_at_long_wavelengths": 0.056, "birefringence_at_589_nm": 0.062, "abbe_number": 37, "onset_of_direct_absorption_at_1_per_μm_eV": 5.4, "onset_above_band_gap_eV": 0.31, "onset_of_direct_absorption_at_10_per_μm_eV": 5.66, "direct_absorption_at_589_nm_per_μm": 0, "efficiency_of_an_ideal_solar_cell_0.5_μm_thick_by_direct_absorption_percent": 0.0}, "structure": {"cell": {"a": 5.791, "c": 23.806}, "sites": [["Ba", "3a", 0, 0, 0], ["Ba", "6c", 0, 0, 0.4213], ["Sc", "6c", 0, 0, 0.1577], ["Sc", "6c", 0, 0, 0.2821], ["O", "9e", 0.5, 0, 0], ["O", "18f", 0.011, 0.4824, 0.4438]], "relaxed_in": "r²SCAN", "starting_structure": "a guess, made by putting other elements into another crystal's structure, and relaxing or resizing it with learned potentials"}, "ground_state": {"method": "r²SCAN", "program": "dft", "energy_above_hull_meV_per_atom": 0, "magnetic_order": "none"}, "notes_on_the_results": {"notes": ["Every transition is moved up by 1.10 eV, which makes the least direct gap 5.33 eV, as in HSE06. The band gap in HSE06 is 5.09 eV, and without phonons nothing is absorbed between the two.", "The transition across r²SCAN's least direct gap, at Γ, is weak: its Kane energy 2|p|²/m is 0.83 eV, as a mean over polarisations (0.44 across c and 1.6 along c). That is summed over the 3 transitions within about 0.03 eV of the lowest. The first transition at that point whose mean Kane energy is 1 eV or more lies 0.78 eV higher.", "The polarisations' onsets lie close together: their spread, from where one reaches 1 per μm to where all do, is 0.05 eV.", "Up to 12 eV, the mean ε₂, smoothed, has peaks of 6.2 at 7.5 eV, 6.0 at 9.0 eV and 6.1 at 10.3 eV.", "The onsets share the error of HSE06's gap. In our tests on crystals other than halides to which it gave 4 to 6 eV, HSE06 missed 14 measured band gaps by 0.4 eV on average, nearly always too narrow, and 28 edges of absorption by as much, either way."]}, "run_times": {"this_property": ["HSE06 single point with band energies (16 atoms, 25 k-points, bands at 5 k-points): 15 s on 16 vCPUs (AMD EPYC).", "r²SCAN single point with independent-particle optics, 2 runs (16 atoms, 81 k-points): 12 s (1 k-point for the optics, 64 empty bands) and 3.9 min (85 empty bands) on 4 vCPUs (AMD EPYC).", "Together these used 20 vCPU-minutes."]}}